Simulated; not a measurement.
{"formula": "La2Ir4GaSn3", "space_group": "P-4m2", "property": "Bader charges", "method": {"name": "r²SCAN, with Bader's analysis of the density", "program": "our DFT code", "known_error": "In our tests on over 100 crystals, our DFT code's and VASP's mean charges of an element differed by 0.01 e in the median, and by about 0.3 e at most, in perchlorates, where our DFT code's match a calculation with all the electrons."}, "notes": ["Sites are numbered by element in the order of the structure's list, and are given only where an element's atoms differ by 0.05 e or more.", "A Bader charge is not an oxidation state: in a salt it's usually smaller, and in an alloy it also counts how the atoms share the space.", "Our own script averages the atoms' charges, and gives any maximum of the density on a bond between two like atoms of a non-metal or metalloid to those atoms.", "Electrons between the atoms, as in an electride, count as an atom's unless the density has a maximum there.", "The values leave out spin–orbit coupling."], "structure": {"cell": {"a": 4.427, "c": 10.842}, "sites": [["La", "2g", 0, 0.5, 0.2551], ["Ir", "1a", 0, 0, 0], ["Ir", "1b", 0.5, 0.5, 0], ["Ir", "2g", 0, 0.5, 0.6279], ["Ga", "1c", 0.5, 0.5, 0.5], ["Sn", "1d", 0, 0, 0.5], ["Sn", "2g", 0, 0.5, 0.8682]], "relaxed_in": "r²SCAN", "starting_structure": "a calculated one from the Alexandria database"}, "values": {"mean_charges_e": {"La": 1.65, "Ir": -1.3, "Ga": 0.4, "Sn": 0.49}, "charges_of_unlike_sites_e": {"Ir1": -1.02, "Ir2": -1.03, "Ir3": -1.57}, "mean_basin_volumes_Å3": {"La": 21.7, "Ir": 24.7, "Ga": 14.9, "Sn": 18.5}}, "ground_state": {"method": "r²SCAN", "program": "our DFT code", "energy_above_hull_meV_per_atom": 32, "magnetic_order": "none"}, "run_times": {"this_property": ["Our DFT code, r²SCAN single point with Bader charges (10 atoms, 384 k-points): 55 s on 4 vCPUs (AMD EPYC)."]}}